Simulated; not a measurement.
{"formula": "CaBeCl4", "space_group": "I4_1/amd", "property": "relaxed structure and formation energy", "method": {"name": "r²SCAN", "program": "dft", "known_error": "On oxides and halides in our tests, it missed measured formation enthalpies by 0.07 eV per atom and volumes by 1% on average. Its competing phases and elements may have used any of our builds. Put on one zero, their energies agreed within 0.13 meV per atom in nine of ten, but about one magnetic run in fifty ended in another state."}, "notes": ["A learned potential took the relaxation's first steps, and DFT finished it. No distortion of lower symmetry was looked for, except any that an order of spins or orbitals brings, so the crystal may be unstable against one.", "The hull is built from a list of measured and predicted phases of these elements, in the same method. Most of those were relaxed by a learned potential and then loosely by DFT, which in a few left the potential's cell as it was.", "The formation energy is relative to fcc Ca, hcp Be and Cl₂ molecules.", "Our list of phases has no other structure of this formula, so none was compared.", "The gap of a halide in r²SCAN is typically 25 to 35% too narrow, by our tests."], "values": {"formation_energy_eV_per_atom": -2.175, "energy_above_hull_meV_per_atom": 21, "cohesive_energy_eV_per_atom": 4.02, "band_gap_eV": 6.45, "gap_is_direct": false, "least_direct_gap_eV": 6.62, "density_g_per_cm3": 2.25, "volume_Å3_per_atom": 23.5, "magnetic_order": "none", "dimensions_of_bonding": 3, "is_polar": false, "nearest_neighbours_Å": {"Be–Cl": 2.02, "Ca–Cl": 2.85}, "neighbours": {"Ca": "8 Cl (4 at 2.85 and 4 at 2.90 Å) [distorted CaCl₈ triangular dodecahedron]", "Be": "4 Cl at 2.02 Å [BeCl₄ tetrahedron, angles 103 to 113°]", "Cl": "1 Be at 2.02 Å and 2 Ca at 2.85 and 2.90 Å"}, "shortest_distances_of_other_pairs_Å": {"Ca–Be": 3.7}, "lowest_mixture_of_other_formulas": [{"formula": "BeCl2", "space_group": "I4_1/acd", "share_of_atoms": 0.5, "formation_energy_eV_per_atom": -1.651, "structure_is_from": "the Materials Project"}, {"formula": "CaCl2", "space_group": "Pbcn", "share_of_atoms": 0.5, "formation_energy_eV_per_atom": -2.74, "structure_is_from": "the Materials Project"}], "energy_above_that_mixture_meV_per_atom": 21}, "structure": {"origin_choice": 2, "cell": {"a": 8.733, "c": 7.395}, "sites": [["Ca", "4a", 0, 0.75, 0.125], ["Be", "4b", 0, 0.25, 0.375], ["Cl", "16h", 0, 0.0691, 0.2037]], "relaxed_in": "r²SCAN", "before_relaxation": {"source": "a calculated one from the Alexandria database", "space_group": "I4_1/amd", "origin_choice": 2, "cell": {"a": 8.881, "c": 7.382}, "sites": [["Ca", "4a", 0, 0.75, 0.125], ["Be", "4b", 0, 0.25, 0.375], ["Cl", "16h", 0, 0.0717, 0.2027]]}}, "notes_on_the_results": {"notes": ["Through its 8 Cl, Ca shares edges with 4 Ca and 2 Be, and corners with 4 Be. Through its 4 Cl, Be shares edges with 2 Ca, and corners with 4 Ca.", "No moments survive from a start with parallel spins.", "The band gap is indirect, from a point near k = (0, 0, 0.25) to the zone-boundary point k = (0.5, 0.5, 0). The least direct gap lies at a point near k = (0.3, 0.3, 0.42). Here k is in the reciprocal axes of the conventional cell."]}, "run_times": {"relaxation_and_ground_state": ["The learned potential PET-MAD, first guess at the structure, which DFT may not use (12 atoms): 14 s on 4 vCPUs (AMD EPYC).", "r²SCAN single point, 2 runs (12 atoms): 10 s (144 k-points) and 13 s (32 k-points, spin-polarised) on 4 vCPUs (Intel Xeon).", "r²SCAN relaxation (12 atoms, 32 k-points, 5 steps): 11 s on 4 vCPUs (Intel Xeon).", "r²SCAN single point with band energies, 6 runs (12 atoms, 32 k-points): from 7 s (bands at 7 k-points) to 17 s (bands at 41 k-points) on 4 vCPUs (Intel Xeon), summing to 74 s.", "Together these used 8.1 vCPU-minutes."]}}